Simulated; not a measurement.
{"formula": "Er2Cu2O5", "space_group": "Pna2_1", "property": "magnetic ground state among collinear orders", "method": {"name": "r²SCAN+U (U = 3 eV on Cu)", "program": "our DFT code", "known_error": "It can choose the wrong order, or give one to a crystal that really has none, and on three antiferromagnets of divalent Cu in our tests, r²SCAN with a U made the strongest coupling 1.3 to 1.9 times the measured one. Its competing phases and elements may have used any of our builds. Put on one zero, their energies agreed within 0.13 meV per atom in nine of ten, but about one magnetic run in fifty ended in another state."}, "notes": ["The moments are spins alone, and a site's is that within a sphere whose radius is about 0.4 of its atom's shortest bond.", "A label such as Cu1 counts that element's sites, in the structure's order.", "Er is calculated as trivalent, with its 4f electrons held in the core, so their moment and levels are left out. Its PAW file is pslibrary's, regenerated with an added f projector that was set by agreement with VASP.", "In our tests on ten oxides and oxychlorides of divalent Cu, the gap in r²SCAN with a U missed measured ones by 0.4 eV on average, and was from 1.0 too narrow to 0.4 too wide."], "caution": "Some of these results are doubtful; see the notes after them.", "values": {"magnetic_order_without_4f_moments": "antiferromagnetic", "kind_of_order_is_decided_in_this_method": true, "net_moment_without_4f_moments_μB_per_formula_unit": 0.0, "site_moments_without_4f_moments_μB": {"Cu1": [0.67, -0.67], "Cu2": [0.67, -0.67], "O1": [0.15, -0.15], "O2": [0.07, -0.07], "O3": [0.16, -0.16], "O4": [0.07, -0.07], "O5": [0.15, -0.15]}, "list_of_orders": [{"order": "the ground state's order (spins opposed in none of the Cu1–Cu2 pairs at 2.83 Å, none at 3.19 Å, none of the Cu1–Cu1 pairs at 3.44 Å, none at 5.41 Å and all of the Cu1–Cu2 pairs at 5.70 Å)", "energy_meV_per_magnetic_atom": -0.5}, {"order": "parallel spins", "energy_meV_per_magnetic_atom": 0}, {"order": "spins opposed in none of the Cu1–Cu2 pairs at 2.83 Å, none at 3.19 Å, all of the Cu1–Cu1 pairs at 3.44 Å, none at 5.41 Å and half of the Cu1–Cu2 pairs at 5.70 Å", "energy_meV_per_magnetic_atom": 0.6}, {"order": "spins opposed in all of the Cu1–Cu2 pairs at 2.83 Å, none at 3.19 Å, none of the Cu1–Cu1 pairs at 3.44 Å, all at 5.41 Å and all of the Cu1–Cu2 pairs at 5.70 Å", "energy_meV_per_magnetic_atom": 7.8}]}, "structure": {"cell": {"a": 10.737, "b": 3.444, "c": 12.382}, "sites": [["Er", "4a", 0.0428, 0.2199, 0], ["Er", "4a", 0.2075, 0.2198, 0.3295], ["Cu", "4a", 0.011, 0.3411, 0.7168], ["Cu", "4a", 0.2385, 0.1546, 0.6133], ["O", "4a", 0.0718, 0.2788, 0.5663], ["O", "4a", 0.0759, 0.7257, 0.3562], ["O", "4a", 0.1248, 0.3254, 0.1648], ["O", "4a", 0.1744, 0.7216, 0.974], ["O", "4a", 0.1777, 0.2161, 0.7641]], "relaxed_in": "r²SCAN+U (U = 3 eV on Cu)", "starting_structure": "a measured one from the Crystallography Open Database"}, "ground_state": {"method": "r²SCAN+U", "program": "our DFT code", "energy_above_hull_meV_per_atom": 19}, "notes_on_the_results": {"notes": ["By their coarse meshes of k-points, the list's energies can be several meV off.", "Spins are parallel out to 5.41 Å, and opposed in all of the Cu1–Cu2 pairs at 5.70 Å and in all at 5.85 Å. The spins form (001) layers 1.3 to 4.9 Å apart, two up and two down.", "This is the lowest state found from 50 collinear starts. The list's distances and energies, per Cu, are from rougher runs with fewer k-points, on the structure relaxed from parallel spins. With the full k-points, and relaxed only where that promised a gain, this state lies 0.5 meV per Cu below parallel spins. Relaxing this order promised next to no gain, so its structure is the one to which the parallel start relaxed. The list leaves out further states, from +3.2 up.", "The electrons with a U may settle in several states, and this is the lowest that a search found in this cell."]}}